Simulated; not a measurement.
{"formula": "TbH2Br", "space_group": "R-3m", "property": "Seebeck coefficient against doping and temperature", "of": {"carriers": "electrons"}, "method": {"name": "Boltzmann equation at a constant relaxation time, on r²SCAN's bands with spin–orbit coupling and without rVV10", "program": "VASP 6.6.1 and BoltzTraP2 26.3.1", "known_error": "In our only tests with gaps over 1 eV in r²SCAN, on three oxides and TiCoSb, whose gaps reach 2.2 eV, it fell short of all 14 measured coefficients, typically by a third. Our checks add no k-points between the lines that a note describes, so a value can occasionally be off by several times what they show, above all where many bands cross near an edge, as in a supercell."}, "notes": ["The bands are VASP's, with its own PAW files, since our DFT code can't give spin–orbit coupling with the PAW files that we made to hold 4f in the core. So their gap without the coupling can differ from the ground state's.", "Each mass is that of one parabolic band with as many electrons and the same conductivity or Seebeck coefficient.", "The values without an axis are for grains of all orientations side by side.", "While one sign of carrier conducts, the coefficient depends on how the relaxation time changes with energy, and not on its length. The second set of values has scattering in proportion to the density of states, which in doped crystals missed measurements by more, nearly always falling short, and sometimes had the wrong sign.", "Doping only moves the Fermi level in the static crystal's bands, which is crude at 10²¹ per cm³. Phonon drag and polarons are left out, and whether the crystal can be so doped or so heated isn't calculated.", "The remaining notes are on the crystal's structure and ground state.", "Tb is calculated as trivalent, with its 4f electrons held in the core, so their moment and levels are left out. Its PAW file is pslibrary's, regenerated with an added f projector that was set by agreement with VASP.", "The gap in r²SCAN+rVV10 is typically 20 to 30% too narrow, by our tests."], "caution": "Some of these results are doubtful; see the notes after them.", "values": {"net_doping_per_cm3": [1e+18, 1e+19, 1e+20, 1e+21], "seebeck_coefficient_microvolt_per_K": {"300 K": [-624, -427, -239, -102], "600 K": [-738, -540, -345, -166], "900 K": [-793, -594, -397, -207]}, "seebeck_coefficient_with_scattering_by_density_of_states_microvolt_per_K": {"300 K": [-547, -350, -160, -35], "600 K": [-656, -458, -264, -103], "900 K": [-731, -533, -337, -164]}, "seebeck_coefficient_by_axis_microvolt_per_K": {"a": {"300 K": [-628, -431, -244, -107], "600 K": [-747, -549, -354, -175], "900 K": [-803, -605, -407, -217]}, "c": {"300 K": [-613, -416, -227, -85], "600 K": [-710, -511, -315, -130], "900 K": [-749, -551, -353, -157]}}, "conductivity_over_relaxation_time_1e18_per_ohm_m_s": {"300 K": [0.035, 0.35, 3.4, 26], "600 K": [0.026, 0.26, 2.5, 22], "900 K": [0.021, 0.21, 2.1, 19]}, "conductivity_over_relaxation_time_by_axis_1e18_per_ohm_m_s": {"a": {"300 K": [0.039, 0.38, 3.7, 30], "600 K": [0.03, 0.3, 2.9, 26], "900 K": [0.026, 0.26, 2.6, 24]}, "c": {"300 K": [0.028, 0.28, 2.7, 18], "600 K": [0.018, 0.18, 1.7, 14], "900 K": [0.012, 0.12, 1.2, 10]}}, "fermi_level_above_the_conduction_band_bottom_eV": {"300 K": [-0.12, -0.06, 0.0, 0.1], "600 K": [-0.31, -0.19, -0.07, 0.07], "900 K": [-0.53, -0.35, -0.17, 0.03]}, "conductivity_mass_in_electron_masses": {"300 K": [0.8, 0.8, 0.84, 1.1], "600 K": [1.1, 1.1, 1.1, 1.3], "900 K": [1.3, 1.3, 1.3, 1.5]}, "seebeck_mass_in_electron_masses": {"300 K": [2.7, 2.8, 2.9, 3.7], "600 K": [3.3, 3.3, 3.4, 3.5], "900 K": [3.4, 3.4, 3.4, 3.4]}, "highest_power_factor_over_relaxation_time_1e10_W_per_m_K2_s": {"300 K": 27, "600 K": 61, "900 K": 83}, "doping_at_that_power_factor_per_cm3": {"300 K": 7e+20, "600 K": 1e+21, "900 K": 1e+21}, "seebeck_coefficient_at_that_power_factor_microvolt_per_K": {"300 K": -121, "600 K": -166, "900 K": -207}, "gap_of_these_bands_eV": 2.02}, "structure": {"cell": {"a": 3.755, "c": 30.834}, "sites": [["Tb", "6c", 0, 0, 0.1146], ["H", "6c", 0, 0, 0.1867], ["H", "6c", 0, 0, 0.4544], ["Br", "6c", 0, 0, 0.2816]], "relaxed_in": "r²SCAN+rVV10", "starting_structure": "a calculated one from the Materials Project"}, "ground_state": {"method": "r²SCAN+rVV10", "program": "our DFT code", "energy_above_hull_meV_per_atom": 0, "magnetic_order_without_4f_moments": "none"}, "notes_on_the_results": {"notes": ["The bands have a gap of 2.02 eV, against a gap of 2.03 eV without spin–orbit coupling. The 4f electrons of Tb are held in the core. That leaves out their moments, which would scatter the carriers, and their levels, which may lie in the gap and trap them.", "Within 0.3 eV of their bottom, the conduction bands have minima at a point near k = (0.11, 0.1, 0.01) (6 valleys), at a point near k = (0.31, 0.32, 1.35) (2 valleys, 0.08 eV higher) and at Γ (one valley, 0.20 eV higher). Here k is in the reciprocal axes of the conventional cell. Valleys with a barrier of under 15 meV between them count as one. Where two bands cross, the interpolation can make the crossing look like a valley.", "The sums count the calculated bands' states within 1.2 eV of the band edges, with BoltzTraP2's limit on the Fermi function's argument (fd._FD_XMAX) set to 60. For the second set, our script finds the mean squared velocity at each energy in bins of 0.005 meV, on up to eight randomly shifted k-meshes.", "BoltzTraP2 interpolated the bands from 711 k-points that symmetry leaves distinct, and misses further points near the edges by about 1 meV. The crystal's lattice planes lie up to 10.3 Å apart, so each k-point near a band edge was put on a line of 12 across the zone, at right angles to those planes. As a check, the sums were repeated with lines of half as many, and with a Fourier series that is smoother from one line to the next, each time with other random shifts. That changes the given tables of Seebeck coefficients and conductivities by 1% or less, with a coefficient's size taken as at least 86 μV/K and at most 500.", "The highest power factor is sought among the dopings of 10¹⁷ to 10²¹ per cm³ that give the coefficient the carriers' own sign, and leave the Fermi level within 0.5 eV of the gap. At 600 and 900 K it is still rising at one of those limits."]}, "run_times": {"this_property": ["VASP, r²SCAN single point, 2 runs (8 atoms): 30 s (49 k-points, light settings) and 38 s (169 k-points) on 4 vCPUs.", "VASP, r²SCAN single point with band energies (8 atoms, 100 k-points, bands at 87 k-points): 77 s on 4 vCPUs (AMD EPYC).", "VASP, r²SCAN+SOC single point with band energies, 5 runs (8 atoms, 100 k-points): from 2.5 min (bands at 49 k-points) to 10 min (bands at 198 k-points) on 16 vCPUs (AMD EPYC), summing to 32 min.", "BoltzTraP2, band interpolation and Boltzmann transport, 3 runs (8 atoms, 5 bands): from 14 s (497 irreducible k-points) to 18 s (711 irreducible k-points) on 4 vCPUs (AMD EPYC), summing to 48 s.", "BoltzTraP2, band interpolation and search for valleys (8 atoms, 5 bands, 321 irreducible k-points): 4 s on 4 vCPUs (Intel Xeon).", "Together these used 8.9 vCPU-hours."]}}